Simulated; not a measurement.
{"material": "amorphous P₅Se₉₅", "family": "selector and phase-change alloys", "design": {"base": "Se", "second": "P", "second_percent": 5, "third": null, "third_percent": 0, "fourth": null, "fourth_percent": 0}, "nominal_atomic_percent": {"P": 5.0, "Se": 95.0}, "method": "One cell of this glass, which learned potentials quenched from the melt and DFT then relaxed. One cell's values scatter about the glass's. The melts were cooled under a load, which was chosen to bring six trial glasses near their measured densities. So fast a quench leaves more disorder than a real glass has, and the composition may really crystallise or unmix. VASP then calculated the cells in r²SCAN+rVV10 at one k-point, without spin. A cell counts as relaxed if no force is over 0.15 eV/Å. A learned potential proposes how the ions follow a strain or a field, and directions in which it slides are pinned. That can leave one cell's modulus a fifth too high. The moduli are Voigt's averages, an upper bound. Neighbours are counted within 0.4 Å of the sum of their covalent radii but not across four-membered rings, and their means are over the atoms. The mean bond length averages each kind of bond's median. The formation energy is from the elements' crystals and molecules, whose runs had their own cutoff and k-meshes, with no correction. The electrons' responses are plain r²SCAN's. The spectrum is of independent electrons on a finer mesh, with the empty bands raised by HSE06's shift. Tauc's line is fitted where α is 100,000 to 400,000 per cm. The index is at 1550 nm, from that spectrum alone. The index leaves out the defects' absorption, below the Tauc gap or under 0.25 eV in r²SCAN. A nearly gapless cell's index can be a fifth from the others'.", "check_against_measurements": {"summary": "Against measurements on chalcogenide films and glasses, this method's mean error, and its root-mean-square error in a change, were: density 3% low and 4% (32 cases, and 1 with no value); Young's modulus 14% low and 20% (32 cases); index 7% high and 11% (18 cases); dielectric constant κ 4% high and 24% (8 cases, and 2 with no value); Tauc gap 22% low and 29% (27 cases). Over amorphous materials of all sorts, they were 1% high and 2% for 50 bond lengths, and 1% high and 13% for 53 coordination numbers. Between like materials the Tauc gap did no better than predicting no change. There were too few cases to judge dielectric constant κ. No formation energy or thermal conductivity was compared.", "properties": {"density": {"bar": "met", "least_change_taken_as_resolved": "10%"}, "Young's modulus": {"bar": "missed, with an error in a change of 20%, against a bar of 13% and 44% for predicting no change", "least_change_taken_as_resolved": "22%"}, "refractive index": {"bar": "missed, with an error in a change of 11%, against a bar of 3.5% and 22% for predicting no change", "least_change_taken_as_resolved": "13%"}, "mean bond length": {"bar": "missed, with an error in a change of 2.7% among films, against a bar of 2% and 22% for predicting no change", "least_change_taken_as_resolved": "4%"}, "mean coordination number": {"bar": "missed, with an error in a change of 13% (15% among films), against a bar of 10% and 69% for predicting no change", "least_change_taken_as_resolved": "17%"}}, "failed": {"Tauc gap, between like materials": "an error in a change of 29%, against a bar of 9% and 24% for predicting no change"}}, "atoms_in_the_cell": {"P": 4, "Se": 93}, "density_g_per_cm3": 4.159, "youngs_modulus_gpa": 11.663, "mean_coordination": 2.041, "mean_bond_length_angstrom": 2.35, "formation_energy_ev_per_atom": 0.085, "static_dielectric_constant": 9.027, "refractive_index": 2.68, "tauc_gap_ev": 1.524, "bulk_modulus_gpa": 9.997, "shear_modulus_gpa": 4.467, "electronic_dielectric_constant": 7.031, "hse06_gap_between_levels_at_gamma_ev": 1.159, "failures": [], "structure_from_the_learned_potential": {"cubic_cell_side_angstrom": 14.502, "positions_angstrom": {"P": [[0.749, 13.326, 4.939], [10.842, 7.302, 1.499], [12.37, 6.956, 9.923], [14.323, 10.014, 0.649]], "Se": [[9.492, 10.7, 6.964], [7.778, 0.77, 5.817], [8.33, 11.811, 0.986], [7.457, 14.091, 12.944], [6.589, 6.174, 4.84], [2.366, 14.435, 6.137], [14.112, 11.962, 1.803], [5.215, 1.249, 9.102], [4.451, 1.341, 11.359], [0.858, 14.279, 10.226], [8.64, 4.634, 8.088], [14.451, 8.985, 5.633], [2.598, 5.004, 2.305], [11.639, 4.176, 13.347], [6.941, 5.771, 12.693], [1.692, 8.772, 9.753], [4.7, 8.577, 13.022], [6.452, 1.629, 12.58], [6.799, 14.076, 9.258], [5.652, 7.799, 7.656], [1.788, 12.621, 13.242], [14.298, 8.238, 3.449], [3.48, 8.043, 6.735], [6.466, 8.313, 1.949], [1.234, 2.373, 14.267], [10.619, 9.665, 4.157], [14.386, 1.413, 2.472], [6.881, 4.454, 1.884], [3.142, 12.815, 2.004], [1.374, 4.721, 0.365], [8.819, 10.131, 9.096], [4.852, 11.942, 3.325], [7.147, 2.019, 1.892], [14.3, 9.788, 8.864], [10.248, 6.744, 10.777], [11.631, 3.455, 9.827], [6.678, 13.389, 0.628], [13.107, 14.488, 13.831], [3.175, 0.641, 2.495], [5.394, 8.562, 9.863], [13.86, 0.617, 4.698], [3.641, 11.049, 5.149], [7.99, 10.26, 13.722], [9.173, 6.869, 8.702], [3.779, 11.932, 10.498], [9.768, 4.224, 6.071], [5.43, 0.837, 5.477], [2.059, 6.978, 8.262], [10.704, 9.541, 1.797], [8.745, 0.966, 9.597], [12.536, 2.799, 2.224], [1.449, 9.135, 1.967], [9.591, 11.848, 10.638], [2.762, 7.341, 12.681], [4.45, 5.278, 10.092], [5.603, 4.823, 14.5], [0.243, 1.433, 8.685], [6.587, 4.469, 10.834], [5.269, 3.136, 4.969], [10.479, 6.288, 3.517], [12.944, 10.845, 5.716], [9.352, 6.782, 14.461], [10.586, 14.465, 8.59], [12.464, 9.217, 10.222], [4.041, 12.297, 12.876], [13.542, 12.83, 10.486], [10.904, 0.741, 6.397], [10.577, 2.739, 11.77], [11.704, 2.966, 6.414], [5.767, 10.928, 9.868], [8.956, 7.831, 4.451], [1.689, 3.33, 5.538], [12.088, 14.162, 11.774], [10.699, 1.692, 1.174], [1.189, 5.193, 4.222], [8.292, 13.293, 4.639], [13.768, 6.246, 11.591], [13.968, 3.217, 10.034], [12.213, 12.881, 0.861], [13.404, 7.764, 13.416], [14.2, 12.511, 6.792], [5.137, 7.618, 3.832], [3.273, 5.083, 12.103], [9.895, 4.383, 0.356], [3.738, 3.872, 6.585], [9.957, 10.438, 12.44], [3.688, 12.594, 6.888], [3.354, 1.589, 0.349], [4.891, 9.484, 0.714], [12.907, 6.532, 0.89], [0.825, 10.453, 13.149], [7.509, 11.481, 5.858], [9.124, 1.684, 3.026]]}}, "structure_relaxed_by_dft": {"cubic_cell_side_angstrom": 14.393, "positions_angstrom": {"P": [[0.835, 13.155, 4.822], [10.886, 7.241, 1.368], [12.158, 6.877, 9.746], [14.191, 9.979, 0.761]], "Se": [[9.249, 10.33, 7.115], [7.862, 0.777, 5.77], [7.995, 11.66, 1.029], [8.032, 14.322, 13.069], [6.317, 6.301, 5.088], [2.428, 14.254, 6.077], [13.844, 11.89, 1.956], [5.415, 1.017, 8.981], [4.893, 1.038, 11.298], [0.832, 14.082, 9.991], [8.398, 4.648, 7.872], [14.104, 8.896, 5.612], [2.657, 5.032, 2.155], [11.542, 4.261, 13.134], [6.792, 5.919, 12.611], [1.616, 9.005, 9.653], [4.555, 8.569, 13.018], [6.803, 1.812, 12.437], [7.024, 13.735, 8.985], [5.511, 7.702, 7.681], [1.732, 12.755, 13.371], [14.059, 8.119, 3.426], [3.287, 7.733, 6.746], [6.15, 8.261, 2.093], [1.797, 2.162, 13.971], [10.346, 9.72, 3.819], [14.358, 1.406, 2.261], [6.822, 4.576, 1.981], [3.361, 12.631, 2.057], [1.362, 4.49, 0.314], [8.448, 10.167, 9.277], [4.962, 11.746, 3.524], [7.109, 2.181, 2.015], [14.02, 9.749, 8.71], [10.063, 6.589, 10.629], [11.452, 3.382, 9.627], [6.708, 13.502, 0.512], [13.078, 14.372, 13.756], [3.121, 0.528, 2.677], [5.148, 8.546, 9.89], [13.844, 0.526, 4.47], [3.632, 10.833, 5.229], [7.681, 10.188, 13.584], [8.975, 6.834, 8.564], [3.46, 11.89, 10.583], [9.554, 4.228, 5.876], [5.508, 0.756, 5.422], [1.944, 6.969, 8.472], [10.695, 9.512, 1.5], [8.913, 0.764, 9.419], [12.53, 2.825, 2.102], [1.411, 9.093, 2.122], [9.568, 11.732, 10.746], [2.623, 7.361, 12.581], [4.345, 5.266, 10.073], [5.585, 4.874, 0.026], [0.156, 1.332, 8.464], [6.48, 4.479, 10.822], [5.452, 3.146, 5.153], [10.718, 6.321, 3.431], [12.709, 10.838, 5.681], [9.251, 6.762, 14.382], [10.751, 14.275, 8.311], [12.186, 9.136, 10.079], [3.944, 12.289, 12.913], [13.397, 12.657, 10.394], [10.942, 0.818, 6.147], [10.477, 2.729, 11.638], [11.572, 3.079, 6.276], [5.429, 10.939, 9.799], [8.966, 7.803, 4.12], [1.812, 3.19, 5.412], [12.042, 14.082, 11.696], [10.683, 1.712, 1.067], [1.305, 5.077, 4.13], [8.414, 13.147, 4.7], [13.642, 6.225, 11.376], [13.798, 3.124, 9.793], [12.028, 12.805, 0.841], [13.317, 7.777, 13.159], [14.099, 12.44, 6.666], [4.701, 7.202, 3.704], [3.14, 5.088, 12.104], [9.83, 4.328, 0.305], [3.756, 3.696, 6.653], [9.773, 10.219, 12.497], [3.657, 12.405, 6.964], [3.747, 1.652, 0.682], [4.66, 9.497, 0.816], [12.939, 6.434, 0.69], [0.673, 10.629, 13.179], [7.484, 11.379, 5.922], [9.152, 1.674, 2.962]]}}, "run_times": ["melt and quench on a learned NEP in LAMMPS, and an anneal on PET-MAD-S 1.6, 6 runs (97 to 101 atoms): 1,385 to 1,611 s each on 4 vCPUs (AMD EPYC).", "r²SCAN+rVV10 relaxation in VASP, 6 runs (97 to 101 atoms): 690 to 3,545 s each on 16 vCPUs (AMD EPYC).", "r²SCAN response to a field in VASP, 4 runs (97 to 101 atoms): 1,342 to 4,060 s each on 16 vCPUs (AMD EPYC, Intel Xeon).", "r²SCAN+rVV10 force constants in VASP, 4 runs (97 to 101 atoms): 524 to 900 s each on 16 vCPUs (AMD EPYC, Intel Xeon).", "r²SCAN+rVV10 elastic constants in VASP, 6 runs (97 to 101 atoms): 847 to 2,192 s each on 16 vCPUs (AMD EPYC, Intel Xeon).", "HSE06 levels in VASP, 4 runs (97 to 101 atoms): 195 to 367 s each on 16 vCPUs (AMD EPYC).", "r²SCAN optical spectrum in VASP, 4 runs (97 to 101 atoms): 494 to 1,038 s each on 16 vCPUs (AMD EPYC)."]}